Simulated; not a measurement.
{"material": "amorphous Al₆₁Hf₂₀Zr₁₀Sr₉ oxide", "family": "amorphous high-κ oxides", "design": {"base": "Al", "second": "Zr", "second_percent": 10, "third": "Hf", "third_percent": 20, "fourth": "Sr", "fourth_percent": 9, "nitrogen": 0}, "nominal_atomic_percent": {"Al": 23.42, "Hf": 7.68, "O": 61.61, "Sr": 3.45, "Zr": 3.84}, "method": "One cell of this glass, which learned potentials quenched from the melt and DFT then relaxed. One cell's values scatter about the glass's. Springs kept the hot anions from pairing. So fast a quench leaves more disorder than a real glass has, and the composition may really crystallise or unmix. VASP then calculated the cells in r²SCAN+rVV10 at one k-point, without spin. A cell counts as relaxed if no force is over 0.15 eV/Å. A learned potential proposes how the ions follow a strain or a field, and directions in which it slides are pinned. That can leave one cell's modulus a fifth too high. The moduli are Voigt's averages, an upper bound. Neighbours are counted within 1.32 times the cation's usual distance to its three nearest anions, and their means are over the cations. The mean bond length averages each kind of bond's median. The formation energy is from the elements' crystals and molecules, whose runs had their own cutoff and k-meshes, with no correction. The electrons' responses are plain r²SCAN's. The spectrum is of independent electrons on a finer mesh, with the empty bands raised by HSE06's shift. Tauc's line is fitted where α is 30,000 to 200,000 per cm, and no gap is given where it ends well below the cells' lowest transitions. The index is at 633 nm, from ε∞ in a finite field, with that spectrum's dispersion.", "check_against_measurements": {"summary": "Against measurements on dense films and bulk glasses of oxides and oxynitrides, this method's mean error, and its root-mean-square error in a change, were: density 1% low and 5% (45 cases); Young's modulus 18% low and 21% (29 cases); index 1% high and 3% (34 cases); dielectric constant κ 3% low and 37% (76 cases); Tauc gap 13% low and 23% (31 cases, and 1 with no value). Over amorphous materials of all sorts, they were 1% high and 2% for 50 bond lengths, and 1% high and 13% for 53 coordination numbers. No formation energy or thermal conductivity was compared.", "properties": {"density": {"bar": "met", "least_change_taken_as_resolved": "12%"}, "Young's modulus": {"bar": "missed, with an error in a change of 21% (23% among films), against a bar of 11% and 64% for predicting no change", "least_change_taken_as_resolved": "26%"}, "refractive index": {"bar": "missed, with an error in a change of 4.1% among films, against a bar of 3.5% and 19% for predicting no change", "least_change_taken_as_resolved": "7%"}, "dielectric constant κ": {"bar": "missed, with an error in a change of 37% (45% among films), against a bar of 15% and 90% for predicting no change", "least_change_taken_as_resolved": "57%"}, "Tauc gap": {"bar": "missed, with an error in a change of 23%, against a bar of 9% and 39% for predicting no change", "least_change_taken_as_resolved": "26%"}, "mean bond length": {"bar": "missed, with an error in a change of 2.7% among films, against a bar of 2% and 22% for predicting no change", "least_change_taken_as_resolved": "4%"}, "mean coordination number": {"bar": "missed, with an error in a change of 13% (15% among films), against a bar of 10% and 69% for predicting no change", "least_change_taken_as_resolved": "17%"}}}, "atoms_in_the_cell": {"Al": 24, "Hf": 8, "O": 63, "Sr": 3, "Zr": 4}, "density_g_per_cm3": 5.33, "youngs_modulus_gpa": 152.197, "mean_coordination": 5.59, "mean_bond_length_angstrom": 2.024, "formation_energy_ev_per_atom": -3.423, "bulk_modulus_gpa": 97.267, "shear_modulus_gpa": 61.409, "failures": [], "structure_from_the_learned_potential": {"cubic_cell_side_angstrom": 10.514, "positions_angstrom": {"Al": [[1.518, 3.119, 8.39], [6.426, 9.707, 6.292], [0.431, 3.13, 0.519], [8.71, 6.447, 10.066], [1.011, 5.087, 3.055], [5.762, 2.149, 6.364], [9.592, 8.209, 2.105], [5.292, 6.609, 7.944], [1.185, 6.315, 0.626], [8.783, 6.237, 4.446], [9.912, 0.787, 6.145], [9.34, 8.73, 5.263], [7.885, 7.032, 7.348], [4.008, 5.748, 2.939], [3.129, 4.981, 9.055], [3.055, 2.011, 0.33], [4.935, 0.174, 1.373], [3.833, 7.492, 0.415], [1.581, 9.173, 5.732], [2.684, 8.09, 8.098], [1.59, 7.924, 3.101], [5.075, 2.545, 2.942], [4.258, 7.709, 5.306], [10.231, 3.574, 4.983]], "Hf": [[7.517, 1.196, 3.878], [3.825, 10.441, 4.102], [5.792, 4.691, 5.173], [9.939, 9.584, 8.661], [1.654, 9.947, 0.566], [8.615, 3.26, 7.966], [3.787, 0.625, 7.904], [0.054, 5.985, 7.742]], "O": [[6.09, 2.674, 4.538], [1.39, 3.771, 4.197], [4.179, 3.747, 5.945], [5.612, 0.533, 3.036], [10.01, 4.221, 6.637], [9.28, 7.694, 8.47], [7.94, 5.312, 0.822], [3.256, 10.318, 2.054], [3.487, 1.96, 3.656], [0.41, 2.032, 5.523], [7.016, 3.467, 6.75], [2.351, 6.19, 3.266], [9.887, 5.038, 3.799], [2.932, 8.477, 4.363], [4.765, 4.253, 3.208], [1.372, 8.947, 9.33], [6.72, 7.369, 8.802], [0.265, 6.836, 2.15], [10.274, 0.128, 10.398], [1.818, 4.778, 7.875], [9.11, 10.511, 4.751], [5.167, 2.01, 8.086], [4.27, 1.054, 5.886], [6.848, 2.697, 2.136], [1.322, 7.37, 7.179], [6.267, 0.474, 0.208], [6.42, 6.202, 6.561], [7.386, 5.335, 3.87], [1.954, 0.234, 4.823], [7.832, 8.679, 6.399], [10.491, 6.101, 9.898], [8.063, 9.947, 9.339], [7.91, 2.588, 9.689], [2.632, 6.232, 10.126], [8.351, 0.277, 2.233], [5.508, 9.839, 7.807], [4.622, 6.307, 1.429], [5.155, 8.861, 0.898], [1.49, 1.752, 1.009], [8.543, 7.874, 0.747], [4.794, 5.193, 8.787], [2.309, 8.003, 1.257], [0.495, 8.286, 4.592], [0.008, 9.682, 6.651], [8.888, 2.706, 4.066], [3.22, 0.479, 9.931], [2.782, 9.525, 7.044], [8.661, 7.861, 3.664], [5.292, 9.118, 5.066], [2.22, 1.884, 7.425], [0.068, 3.169, 9.311], [1.104, 4.568, 1.35], [8.494, 5.396, 8.465], [9.515, 2.689, 1.394], [2.829, 3.329, 9.708], [4.138, 8.057, 9.246], [9.297, 1.29, 7.668], [6.909, 0.787, 5.849], [0.461, 9.351, 2.192], [9.237, 6.721, 6.063], [4.499, 2.107, 1.23], [4.909, 6.463, 4.296], [3.94, 7.171, 6.932]], "Sr": [[0.275, 1.093, 3.118], [6.592, 7.352, 2.297], [5.821, 3.476, 10.103]], "Zr": [[8.252, 4.026, 2.319], [2.618, 2.484, 5.366], [8.309, 0.952, 0.335], [6.173, 9.207, 9.58]]}}, "structure_relaxed_by_dft": {"cubic_cell_side_angstrom": 10.495, "positions_angstrom": {"Al": [[1.508, 3.115, 8.368], [6.418, 9.695, 6.288], [0.428, 3.133, 0.514], [8.685, 6.45, 10.04], [0.998, 5.096, 3.039], [5.744, 2.158, 6.35], [9.561, 8.22, 2.102], [5.284, 6.616, 7.958], [1.181, 6.32, 0.613], [8.763, 6.228, 4.435], [9.905, 0.778, 6.135], [9.322, 8.714, 5.255], [7.876, 7.021, 7.337], [3.995, 5.724, 2.929], [3.133, 4.968, 9.02], [3.056, 2.007, 0.331], [4.913, 0.165, 1.381], [3.825, 7.472, 0.403], [1.574, 9.107, 5.751], [2.683, 8.073, 8.087], [1.579, 7.917, 3.091], [5.059, 2.526, 2.947], [4.252, 7.684, 5.305], [10.212, 3.574, 4.968]], "Hf": [[7.503, 1.187, 3.877], [3.809, 10.411, 4.11], [5.786, 4.685, 5.17], [9.911, 9.589, 8.642], [1.646, 9.93, 0.556], [8.6, 3.261, 7.949], [3.794, 0.618, 7.895], [0.063, 5.987, 7.717]], "O": [[6.081, 2.666, 4.524], [1.389, 3.775, 4.179], [4.182, 3.728, 5.946], [5.596, 0.525, 3.044], [10.002, 4.216, 6.623], [9.27, 7.692, 8.45], [7.927, 5.304, 0.816], [3.237, 10.292, 2.058], [3.464, 1.946, 3.655], [0.404, 2.034, 5.514], [7.009, 3.477, 6.721], [2.345, 6.189, 3.257], [9.864, 5.033, 3.784], [2.924, 8.451, 4.362], [4.757, 4.235, 3.195], [1.38, 8.936, 9.294], [6.732, 7.348, 8.812], [0.254, 6.834, 2.139], [10.255, 0.125, 10.387], [1.819, 4.769, 7.845], [9.098, 10.494, 4.742], [5.17, 2.01, 8.078], [4.266, 1.053, 5.882], [6.849, 2.665, 2.128], [1.325, 7.385, 7.117], [6.25, 0.472, 0.22], [6.404, 6.21, 6.558], [7.368, 5.321, 3.865], [1.943, 0.216, 4.842], [7.823, 8.669, 6.39], [10.469, 6.105, 9.87], [8.046, 9.945, 9.327], [7.893, 2.592, 9.666], [2.619, 6.231, 10.073], [8.342, 0.246, 2.232], [5.508, 9.815, 7.799], [4.606, 6.283, 1.416], [5.128, 8.836, 0.904], [1.483, 1.747, 0.988], [8.512, 7.869, 0.744], [4.803, 5.183, 8.783], [2.294, 7.981, 1.234], [0.486, 8.264, 4.576], [0.004, 9.657, 6.637], [8.874, 2.703, 4.054], [3.246, 0.469, 9.925], [2.799, 9.507, 7.032], [8.636, 7.849, 3.659], [5.284, 9.097, 5.067], [2.211, 1.865, 7.426], [0.058, 3.185, 9.29], [1.103, 4.57, 1.336], [8.489, 5.387, 8.435], [9.499, 2.677, 1.389], [2.821, 3.326, 9.689], [4.156, 8.033, 9.221], [9.296, 1.28, 7.662], [6.904, 0.795, 5.85], [0.466, 9.341, 2.19], [9.225, 6.709, 6.049], [4.491, 2.094, 1.241], [4.898, 6.447, 4.281], [3.929, 7.141, 6.926]], "Sr": [[0.292, 1.096, 3.115], [6.566, 7.342, 2.305], [5.812, 3.476, 10.105]], "Zr": [[8.235, 4.017, 2.314], [2.601, 2.475, 5.366], [8.29, 0.958, 0.343], [6.17, 9.194, 9.582]]}}, "run_times": ["melt and quench on the learned potential PET-MAD-S 1.6 (with VASP's single points, to correct its pressure), 6 runs (101 to 104 atoms): 6,960 to 12,617 s each on 4 vCPUs (AMD EPYC).", "r²SCAN+rVV10 relaxation in VASP, 6 runs (101 to 104 atoms): 306 to 499 s each on 16 vCPUs (AMD EPYC, Intel Xeon).", "r²SCAN response to a field in VASP, 4 runs (101 to 104 atoms): 696 to 1,537 s each on 16 vCPUs (AMD EPYC, Intel Xeon).", "r²SCAN+rVV10 force constants in VASP, 4 runs (101 to 104 atoms): 661 to 1,053 s each on 16 vCPUs (AMD EPYC).", "r²SCAN+rVV10 elastic constants in VASP, 6 runs (101 to 104 atoms): 695 to 1,332 s each on 16 vCPUs (AMD EPYC, Intel Xeon).", "HSE06 levels in VASP, 4 runs (101 to 104 atoms): 152 to 328 s each on 16 vCPUs (AMD EPYC, Intel Xeon).", "r²SCAN optical spectrum in VASP, 4 runs (101 to 104 atoms): 467 to 663 s each on 16 vCPUs (AMD EPYC)."]}